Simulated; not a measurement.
{"formula": "Sr2LaIr", "space_group": "P3m1", "property": "electric field gradients and quadrupole couplings", "method": {"name": "r²SCAN", "program": "our DFT code", "known_error": "In our tests on 74 crystals, 83 quadrupole couplings of various elements lay typically 10% from the measured ones, and within 25% four times in five, though small ones can be far off."}, "notes": ["The gradients are for atoms at rest. Vzz is the tensor's principal value of largest size. A coupling is the size of eQVzz/h, for the isotope's tabulated quadrupole moment Q (Stone, IAEA, INDC(NDS)-0833, 2021). A site's number counts its element's sites in the structure's order. The gradients are calculated with harder PAW data than usual, which can change the gradients at elements other than Ir by about a tenth.", "Spin–orbit coupling is left out, which can move the gradients at and beside Ir. In our tests it moved some heavy elements' by next to nothing, and Bi's in Bi₂Se₃ by over half.", "The gradient at Ir is less sure than the known error says. In our repeats of gradients over 0.3 × 10²¹ V/m² that passed our other checks, our DFT code's and VASP's sizes differed by over a quarter at 17 of 48 sites of Ni and 12 of 44 of Ir, against 4% of all others."], "caution": "Some of these results are doubtful; see the notes after them.", "values": {"sites": {"Sr1": {"Vzz_1e21_V_per_m2": 0.45, "asymmetry": 0.0, "isotope": "87Sr", "quadrupole_coupling_size_MHz": 3.31, "highest_NQR_line_MHz": 0.552}, "Sr2": {"Vzz_1e21_V_per_m2": 0.15, "asymmetry": 0.0, "isotope": "87Sr", "quadrupole_coupling_size_MHz": 1.12, "highest_NQR_line_MHz": 0.186}, "La": {"Vzz_1e21_V_per_m2": 3.87, "asymmetry": 0.0, "isotope": "139La", "quadrupole_coupling_size_MHz": 19.3, "highest_NQR_line_MHz": 4.14}}}, "structure": {"cell": {"a": 4.295, "c": 10.273}, "sites": [["Sr", "1a", 0, 0, 0], ["Sr", "1b", "1/3", "2/3", 0.3588], ["La", "1c", "2/3", "1/3", 0.6592], ["Ir", "1a", 0, 0, 0.535]], "relaxed_in": "r²SCAN", "starting_structure": "a calculated one from the Alexandria database"}, "ground_state": {"method": "r²SCAN", "program": "our DFT code", "energy_above_hull_meV_per_atom": 51, "magnetic_order": "none"}, "notes_on_the_results": {"notes": ["By Löwdin's projections, Ir's d orbitals hold 8.26 electrons, and dxy + dx²−y² − (dxz + dyz)/2 − dz² is −0.01, with z along the axis of Vzz. These counts move charge from anions to cations, so they compare only between sites with like neighbours, and to about 0.03 electron. A positive imbalance makes Vzz more positive, but uneven p orbitals, which aren't counted, often outweigh it.", "At Sr1, Sr2 and La, a coarser mesh of k-points may change the gradient by up to a quarter, or by 0.04 × 10²¹ V/m² where it is small.", "The remaining notes are on the crystal's structure and ground state.", "No moments are counted, by the atomic spheres and the net moment, but the run that gives the ground state's energy is spin-polarised, which the real crystal may not be. Its spin density's absolute value adds up to 0.23 μB per atom. Other results here may be for a state without spin."]}, "run_times": {"this_property": ["Our DFT code, r²SCAN single point with electric field gradients, 2 runs (4 atoms, 800 eV cutoff): 95 s (2,888 k-points) and 2.3 min (6,561 k-points) on 16 vCPUs (Intel Xeon).", "Our DFT code, r²SCAN single point (4 atoms, 1,701 k-points, spin-polarised): 4.1 min on 16 vCPUs (Intel Xeon).", "Together these used 2.1 vCPU-hours."]}}